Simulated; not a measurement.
{"formula": "Ca5MgZn2", "space_group": "I4/mcm", "property": "optical response and colour of a metal", "method": {"name": "r²SCAN", "program": "dft", "known_error": "In our tests on 21 metals, its reflectance near 633 nm missed the measured one by 4 percentage points in the median, but by 19 to 28 in copper, TiN and AuAl₂, and in an earlier test by 38 in VN."}, "notes": ["The spectrum is that of independent particles, without local fields or spin–orbit coupling. The free electrons' damping isn't calculated, but taken as 0.1 eV. The transitions between bands are smeared by 0.1 eV, and their lifetimes, which would smooth peaks and dips, are left out.", "A reflectance is a flat surface's at normal incidence, and the colour is that of its mirror reflection in daylight. They and ε are means over polarisations. The film is free-standing and has that mean ε, and the sunlight is AM1.5G. The sphere is far smaller than the wavelength, and a value for a range is a mean over photon energy.", "The lowest plasmon is taken as the first energy at which ε₁ rises through zero with an ε₂ under 2, or under 5 if that zero is sharp. The strongest peak of energy loss can lie far higher. Over 8 eV ε₁ often grazes zero, so the plasmon can be many eV wide, and another zero could have counted. Its energy hasn't been tested against measurement."], "structure": {"cell": {"a": 8.185, "c": 15.062}, "sites": [["Ca", "4c", 0, 0, 0], ["Ca", "16l", 0.1667, 0.6667, 0.1401], ["Mg", "4a", 0, 0, 0.25], ["Zn", "8h", 0.3833, 0.8833, 0]], "relaxed_in": "r²SCAN", "starting_structure": "a calculated one from the Alexandria database"}, "values": {"unscreened_plasma_energy_of_free_electrons_eV": 3.36, "polarisation_of_plasmon_and_onset": "none, as they are those of the mean ε", "lowest_plasmon_eV": 10.05, "interband_onset_eV": null, "reflectance_percent": {"450 nm": 79, "550 nm": 78, "633 nm": 80, "650 nm": 79}, "permittivity_at_633_nm": {"ε1": -12, "ε2": 5.7}, "interband_ε2": {"0.5 eV": 80, "0.75 eV": 40, "1 eV": 24, "1.25 eV": 15, "1.5 eV": 11, "2 eV": 5.1, "3 eV": 1.5, "5 eV": 3.3}, "plasmonic_quality_−ε1/ε2_at_633_nm": 2.1, "colour_CIELAB": {"L*": 91, "a*": 0, "b*": 1, "C*": 1}, "sunlight_absorbed_by_an_opaque_piece_percent": 22, "daylight_through_a_10_nm_film_percent": 55, "width_of_hyperbolic_range_eV": 0.0, "absorption_of_a_small_sphere_in_water_um2_per_um3": {"400 to 700 nm": 70, "700 to 1350 nm": 4.4}, "mean_interband_ε2_from_800_to_2500_nm": 29}, "ground_state": {"method": "r²SCAN", "program": "dft", "energy_above_hull_meV_per_atom": 5, "magnetic_order": "none"}, "notes_on_the_results": {"notes": ["The free electrons' plasma energy is 3.36 eV (3.3 across c and 3.4 along c). The mean ε₁ first rises through zero at 4.23 eV, but with an ε₂ of 2.6 that is too damped to count as a plasmon. With such a loss a zero counts only if its width is under a fifth of its energy, and this one's width is 3.36 eV. The lowest zero that is sharp, or has little loss, is the plasmon at 10.05 eV.", "Up to 8 eV, the mean ε₂ of the transitions between bands has a local peak of 3.7 at 5.6 eV. It is already over 1 at 0.3 eV, the lowest energy that is looked at, so no onset is given. A clear window, in which it stays under 1 just above the plasmon, is looked for only where the plasmon lies under 5 eV.", "Between 0.5 and 5 eV, a small sphere of it in water absorbs with its most prominent peak at 2.87 eV, where its cross-section for each volume is 219 μm² per μm³ and ε is −3.4 + 1.3i for the polarisation that absorbs most. The sphere's plasmon needs ε₁ near −3.5 and a small ε₂.", "From 5.39 eV to 5.56 eV, ε₁ is negative for one polarisation and positive for another, and that is the widest of several such stretches. But to count as hyperbolic it has to be larger in size than ε₂ in both, and no such range is 0.05 eV wide. Within that stretch it comes nearest at 5.48 eV, where ε is −0.64 + 3.5i across c and 0.11 + 3.3i along c."]}, "run_times": {"this_property": ["r²SCAN single point with independent-particle optics (16 atoms, 147 k-points, 272 bands, k·p interpolation between the k-points): 3.0 min on 4 vCPUs (AMD EPYC)."]}}